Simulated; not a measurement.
{"formula": "LaY2MgO", "space_group": "P4/mmm", "property": "orbital make-up of the electronic states", "method": {"name": "r²SCAN, with Löwdin's projections of the states", "program": "our DFT code", "known_error": "In our tests on 61 crystals, our DFT code and VASP agreed within 0.05 eV on a centre and 1 point on a share nine times in ten, but another choice of orbitals often changes a share by 10 to 60% of itself, and typically moves a centre by 0.1 eV, or by 0.3 for an early metal's d and 0.7 for a metal's p."}, "notes": ["Our DFT code projects the states on free atoms' orbitals, made orthogonal by Löwdin's method, and our own script averages over energy, so counts and shares are approximate.", "A shell's centre is the mean energy of the middle 80% of its filled states, over all its element's atoms, and its marks are the means around their 10% and 90% points. Its count includes its share of the bonds, so a formally empty shell has one too.", "What a shell has below the lowest energy that is counted, as in the 2s bands of N, O and F, is left out, so its count can be short.", "Energies are from the Fermi level, and states are counted down to −12 eV. A shell may have gaps between its marks, so its centre is a mean and needn't be a level. Weight in a distant band can pull a mark far out, and the centre too.", "Densities of states are of both spins, and are converged to about 5%, except beside narrow peaks and in dips. Those at the Fermi level are averaged over about 0.1 eV, so beside a steep edge they take in its tail.", "The rest of the states lies in shells that aren't named, such as most elements' outer s, or in no orbital, as between the atoms. Most metals' empty p shells aren't projected on, so their neighbours' counts and shares take in part of that weight.", "The d shells of La and Y are wide enough to take in part of the neighbours' states, so their weight in the filled states and at the Fermi level can be too high.", "The f shell of La is empty in the free atom, so its count is mixed in from other states, and its weight in the filled states and at the Fermi level depends much on the projection."], "values": {"filled_shells": {"La 5d": {"electrons_per_atom": 2.5, "centre_eV": -1.25, "lower_mark_eV": -4.8, "upper_mark_eV": -0.2}, "La 4f": {"electrons_per_atom": 0.1, "centre_eV": -2.11, "lower_mark_eV": -5.8, "upper_mark_eV": -0.1}, "Y 4d": {"electrons_per_atom": 2.0, "centre_eV": -1.34, "lower_mark_eV": -5.2, "upper_mark_eV": -0.2}, "O 2p": {"electrons_per_atom": 4.8, "centre_eV": -5.77, "lower_mark_eV": -6.5, "upper_mark_eV": -5.0}}, "states_at_the_fermi_level_per_eV_per_atom": 0.69, "mean_states_per_eV_per_atom_in_ranges_from_the_fermi_level": {"−1.5 to 0 eV": 0.77, "−0.3 to 0 eV": 0.79, "0 to 0.3 eV": 0.56, "0 to 1.5 eV": 0.85}, "shares_at_the_fermi_level_percent": {"Y 4d": 54, "La 5d": 29, "La 4f": 3, "O 2p": 1, "the rest": 13}, "states_at_the_fermi_level_per_eV_per_atom_of_its_element": {"La 5d": 0.99, "La 4f": 0.088, "Y 4d": 0.93, "O 2p": 0.042}}, "structure": {"cell": {"a": 4.846, "c": 5.123}, "sites": [["La", "1a", 0, 0, 0], ["Y", "2e", 0, 0.5, 0.5], ["Mg", "1c", 0.5, 0.5, 0], ["O", "1b", 0, 0, 0.5]], "relaxed_in": "r²SCAN", "starting_structure": "a calculated one from the Alexandria database"}, "ground_state": {"method": "r²SCAN", "program": "our DFT code", "energy_above_hull_meV_per_atom": 61, "magnetic_order": "none"}, "notes_on_the_results": {"notes": ["Within 1.5 eV of the Fermi level the density of states, per eV and atom and averaged over about 0.1 eV, is highest (1.66) at the upper end of that range. Within 1.5 eV of the Fermi level it is lowest (0.50) at the lower end of that range."]}, "run_times": {"this_property": ["Our DFT code, r²SCAN single point with density of states (5 atoms, 448 k-points, 2,548-point k-mesh for the density of states): 30 s on 4 vCPUs (AMD EPYC)."]}}